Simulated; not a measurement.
{"formula": "BaIr2Si9", "space_group": "C2/c", "property": "band gap under pressure", "method": {"name": "r²SCAN, from cells of slightly less and more volume with the shape and atoms relaxed, at 0 K", "program": "dft", "known_error": "In our tests of r²SCAN on nine mostly stiff crystals without moments, the gap's dE/d ln V was on average 1.0 eV from the measured one and its dE/dP 7 meV per GPa, though a soft crystal's error per GPa can be many times that."}, "notes": ["The slopes leave out spin–orbit coupling, which can change them.", "The remaining notes are on the crystal's structure and ground state.", "In an intermetallic compound, boride, carbide or silicide of a transition metal, the gap in r²SCAN can be too wide as well as too narrow."], "caution": "Some of these results are doubtful; see the notes after them.", "structure": {"cell": {"a": 6.244, "b": 21.378, "c": 6.245, "beta": 90.34}, "sites": [["Ba", "4e", 0, 0.1867, 0.25], ["Ir", "4e", 0, 0.5691, 0.25], ["Ir", "4e", 0, 0.932, 0.25], ["Si", "4e", 0, 0.7504, 0.25], ["Si", "8f", 0.0012, 0.3397, 0.9768], ["Si", "8f", 0.1278, 0.045, 0.1135], ["Si", "8f", 0.1288, 0.4556, 0.3873], ["Si", "8f", 0.2272, 0.1593, 0.7505]], "relaxed_in": "r²SCAN", "starting_structure": "a guess, made by putting other elements into another crystal's structure, and relaxing or resizing it with learned potentials"}, "values": {"gap_slope_with_pressure_meV_per_GPa": 0.3, "gap_slope_with_log_volume_eV": -0.04, "least_direct_gap_slope_with_log_volume_eV": 0.07, "hydrostatic_bulk_modulus_GPa": 131}, "ground_state": {"method": "r²SCAN", "program": "dft", "energy_above_hull_meV_per_atom": 0, "band_gap_eV": 0.42, "band_gap_with_spin_orbit_eV": 0.41, "magnetic_order": "none"}, "notes_on_the_results": {"notes": ["With 2% less and more volume (steps of 0.02 in ln V), and the shape and atoms relaxed, the pressure changes by +2.74 and −2.50 GPa, which is a bulk modulus of 131 GPa. Each 1% of volume changes a by 0.33%, b by 0.37% and c by 0.31%, and the angles too.", "The r²SCAN gap changes by 0 meV when squeezed and by −2 meV when stretched, so dE/d ln V is −0.04 eV and dE/dP is 0.3 meV per GPa. The two sides differ, so that slope is rough.", "The least direct gap changes by −4 meV when squeezed and by −2 meV when stretched, so its dE/d ln V is 0.07 eV and its dE/dP is −0.5 meV per GPa. The two sides differ, so that slope is rough.", "A slope of under 1 eV in the volume is within the method's error, so even its sign is unsure."]}, "run_times": {"this_property": ["r²SCAN relaxation in a fixed cell, 7 runs (24 atoms, 96 k-points): from 9 s (1 step) to 50 s (5 steps) on 16 vCPUs, summing to 3.0 min.", "r²SCAN single point with band energies, 3 runs (24 atoms, 60 k-points): from 6 s to 17 s (both of those: bands at 36 k-points) on 16 vCPUs, summing to 31 s.", "Together these used 57 vCPU-minutes."]}}